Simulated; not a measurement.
{"formula": "C20H15AuN2Sn", "space_group": "C2/c", "property": "band gap", "method": {"name": "HSE06, without phonons or spin–orbit coupling, but for the values that name the coupling", "program": "dft", "known_error": "In our tests on crystals other than halides to which it gave 4 to 6 eV, HSE06 missed 14 measured band gaps by 0.4 eV on average, nearly always too narrow, and 28 edges of absorption by as much, either way."}, "notes": ["HSE06's band edges were sought on its k-mesh, at points where the ground state's bands lie at or near their edges, and where its own levels pointed to a narrower gap. So a place that symmetry doesn't fix is usually taken from those bands, and is only rough.", "The change that spin–orbit coupling makes to the gap is from HSE06 made self-consistent with it.", "Coordinates of k are in the reciprocal axes of the conventional cell."], "structure": {"cell": {"a": 14.351, "b": 18.52, "c": 7.324, "beta": 113.14}, "sites": [["N", "8f", 0.1043, 0.1944, 0.5822], ["H", "4e", 0, 0.5148, 0.25], ["H", "8f", -0.0022, 0.0833, 0.9205], ["H", "8f", 0.1027, 0.3149, 0.1002], ["H", "8f", 0.1046, 0.4475, 0.1062], ["H", "8f", 0.1206, 0.0073, 0.8476], ["H", "8f", 0.1379, 0.4069, 0.639], ["H", "8f", 0.1983, 0.4883, 0.934], ["H", "8f", 0.2401, 0.1659, 0.4401], ["Au", "4c", 0.25, 0.25, 0], ["Sn", "4e", 0, 0.19, 0.25], ["C", "4e", 0, 0.3052, 0.25], ["C", "4e", 0, 0.4562, 0.25], ["C", "8f", 0.0575, 0.3434, 0.1667], ["C", "8f", 0.0582, 0.4185, 0.1682], ["C", "8f", 0.0774, 0.0852, 0.0183], ["C", "8f", 0.11, 0.1301, 0.1852], ["C", "8f", 0.1463, 0.0427, 0.9761], ["C", "8f", 0.1575, 0.2138, 0.7393], ["C", "8f", 0.2129, 0.132, 0.3087], ["C", "8f", 0.2178, 0.4097, 0.7352], ["C", "8f", 0.2487, 0.0454, 0.0992]], "relaxed_in": "r²SCAN+rVV10", "starting_structure": "a measured one from the Crystallography Open Database"}, "values": {"band_gap_eV": 4.85, "gap_type": "indirect, but nearly direct", "valence_top_at": "zone-boundary point k = (0, 1, 0)", "conduction_bottom_at": "near k = (0.78, 0, −0.33)", "least_direct_gap_eV": 4.88, "least_direct_gap_at": "near k = (0.96, 0, −0.34)", "band_gap_with_spin_orbit_eV": 4.77, "least_direct_gap_with_spin_orbit_eV": 4.8}, "ground_state": {"method": "r²SCAN+rVV10", "program": "dft", "energy_above_hull_meV_per_atom": 254, "band_gap_eV": 4.06, "band_gap_with_spin_orbit_eV": 3.98, "magnetic_order": "none"}, "run_times": {"this_property": ["HSE06 single point with band energies, 2 runs (78 atoms): 43 s (6 k-points, bands at 5 k-points) and 49 s (9 k-points, bands at 8 k-points) on 32 vCPUs (AMD EPYC).", "HSE06+SOC single point with band energies (78 atoms, 6 k-points, bands at 5 k-points): 4.8 min on 32 vCPUs (AMD EPYC).", "Together these used 3.4 vCPU-hours."]}}